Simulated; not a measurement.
{"title": "On CoCl₂(10-14) with one added CoCl₂ unit, H(Me₂amd) hands one Me₂amd to one Co atom, and leaves with one of the surface's halogen atoms", "sort": "barrier of a ligand exchange", "process": "A model of a step in thermal atomic layer etching. Materials and reagents are varied systematically, so this pair needn't be a known or workable etch.", "equation": "Cl* + H(Me₂amd) → Me₂amd* + HCl", "notation": "A star marks what is bound to the surface. Each gas is the one written molecule, though some would condense or form dimers, as those of Al and Ga do strongly. Me₂amd is N,N'-dimethylacetamidinate.", "surface": "CoCl₂(10-14) with one added CoCl₂ unit. The reacting atom is the added Co. It starts with 4 Cl as neighbours, of which 1 Cl is terminal. Only paths that hand the ligand to that atom were searched. A deeper search found a form 0.15 eV lower in r²SCAN+rVV10, from which no path was sought.", "series": [{"series": "On chlorides, heavier halides and chlorinated surfaces, H(Me₂amd) hands one Me₂amd to a metal atom, and leaves with one of the surface's halogen atoms", "what_changes": "the surface", "here": "CoCl₂(10-14) with one added CoCl₂ unit"}, {"series": "On CoCl₂(10-14) with one added CoCl₂ unit, HL hands one L to one Co atom, and leaves with one of the surface's halogen atoms", "what_changes": "the ligand L", "here": "Me₂amd"}], "method": {"slab": "The slab was cut from the crystal, at r²SCAN+rVV10's lattice, as a stoichiometric and nonpolar one whose ending the learned potential PET-MAD chose. Both its sides were relaxed in r²SCAN+rVV10 before its lowest atoms were held. One formula unit was then put on top, in the lowest place that the potential found, as a model of a rough surface. Its ions start in high spin, all parallel. The searches for lower electronic states keep that order, and no Hubbard U is used. For this record DFT relaxed all but the 18 held atoms of the slab's 75 (Co₂₅Cl₅₀), in a periodic cell of 12.70 by 12.70 Å at 67° (1.49 nm²) that is 27.5 Å high.", "dft": "Plane-wave PAW DFT, with a cutoff of 510 eV (around which the plane waves fade out), the Γ point alone, Gaussian smearing of 0.02 eV and a dipole correction. Each gas is one molecule in a box, at the same cutoff. Structures were converged on r²SCAN+rVV10's own forces, to 0.03 eV/Å unless a doubt says otherwise, by our optimiser, in which a learned potential only chooses the next point. Each energy is then a single point with a search for lower electronic states, magnetic ones included. The values in HSE06-D3(BJ), rev-vdW-DF2 and RPBE are such single points on r²SCAN+rVV10's structures, and not those methods' own minima or saddles. RPBE has no dispersion term, so can put a state that dispersion binds, as it does a large adsorbed molecule, far too high.", "search": "Paths were searched with the potential PET-MAD (PET-MAD-S 1.6, learned from r²SCAN without spin), with D3(BJ) added. From 30 choices of reacting atoms it relaxed 224 poses with the bonds half made, tried to climb from 41 of them to saddles, and drove the bonds from 20 other starts, and found 29 paths, repeats included. The choices were of these sorts: H goes to a terminal Cl of the same Co atom; H goes to a bridging Cl of the same Co atom; H goes to a bridging Cl that isn't bonded to that Co atom. 2 of the lowest paths were then tried in DFT. The record gives one that runs downhill from the gas if there is one, and otherwise the lowest, preferring those without side reactions. Each saddle has a negative curvature in DFT, and was followed down on both sides. A lower path, or another reaction altogether, may exist. Any barrier between the gas and the path's start wasn't searched for in DFT. Where a path's products lie above its saddle, it was ranked mostly by their energy in the potential. That potential was shown Mg in place of Co, and Zn for the reacting atom. The potential also searched for deeper bound states, from about 30 starts in which the ligand had already passed. By the potential, none was deep enough for its rise to the products to exceed the path's largest.", "zero_point_terms": "They are harmonic, from the vibrations of 17 atoms at and around the reacting bonds, with all the others held. None is given for a value whose free molecule isn't wholly among those atoms.", "warnings": "The optimiser's points go through the program's interface for dynamics, which can warn of a trajectory's energy whenever the search jumps to an unrelated structure. A real change of electronic state at a given structure shows against its single point, and is then listed as a doubt."}, "known_errors": ["This sort missed our check against the temperatures at which chlorosilanes begin to exchange Cl for F on fluoride powders, which tests only an order. Over 14 cases, the path's highest point over the free reagent in r²SCAN+rVV10 put 16 of 22 like pairs (73%) in the measured order, where the mark was 75% and chance gives 50%. No other reagent or sort of surface was tested. Si(CH₃)₄, which doesn't react, lay above SiCl₄ on 5 of the 5 fluorides that have both values, where the mark was 5 of 6. No single step's measured barrier was found.", "A search with twice the effort and another seed led DFT to a highest saddle or a product over 0.1 eV lower in 8 of 28 repeated cases (by up to 1.19 eV), and to another sort of outcome in 3. On bare oxides alone, it found a lower one in 4 of 7. A finer k-mesh changed 14 cases' energies by 0.003 eV on average (0.4% of their mean size), and by at most 0.01.", "Molecules and crystals passed our check of the changes between like cases, against measured or tabulated enthalpies, which include the vibrations that these energies lack. r²SCAN+rVV10's mean errors, with their shares of the enthalpies' mean size, were 0.17 eV (5%) for 19 sublimations of halides, 0.10 eV (9%) for 13 gaseous dimers and adducts, 0.31 eV (33%) for 9 gas reactions that each exchange two to four F for Cl (half of it from InF₃ alone) and 0.33 eV (35%) for 4 reactions that form gaseous acetylacetonates. In the first two groups its values mostly lie above the enthalpies. On r²SCAN+rVV10's structures the four shares were 4, 8, 50 and 52% in HSE06-D3(BJ); 11, 10, 39 and 46% in rev-vdW-DF2; 43, 42, 41 and 53% in RPBE; 4, 5, 35 and 24% in ωB97M-V.", "Energies are electronic ones, extrapolated to no smearing, with no zero-point, thermal or entropy terms and no spin–orbit coupling. They hold for this slab and coverage, and the slab's size wasn't varied for this case."], "reacting_bonds": {"site_and_mechanism": "H goes to a terminal Cl of the same Co atom", "bonds_to_form": ["N81–Co73", "H76–Cl75"], "bonds_to_break": ["H76–N77"], "bonds_free_to_break_or_stay": ["Cl75–Co73"]}, "outcome": "One saddle was found on the path. The step's largest rise is from the adsorbed complex to the products apart.", "values": [{"quantity": "barrier", "definition": "The energy of the saddle less that of the adsorbed complex. The path itself starts 0.12 eV above the latter, and no barrier between those two was calculated.", "eV": {"r²SCAN+rVV10": 1.67, "HSE06-D3(BJ)": 1.72, "rev-vdW-DF2": 1.56, "RPBE": 1.52}, "agreement": "The slab's 3 methods with dispersion span 0.16 eV, or 10% of r²SCAN+rVV10's value.", "zero_point_term_to_add_eV": {"r²SCAN+rVV10": -0.19}}, {"quantity": "saddle's energy from the gas", "definition": "The energy of the saddle less that of the reactants apart. It's negative where the saddle lies below the gas's level.", "eV": {"r²SCAN+rVV10": -0.63, "HSE06-D3(BJ)": -0.49, "rev-vdW-DF2": -0.47, "RPBE": 0.61}, "agreement": "The slab's 3 methods with dispersion agree on the sign, and span 0.16 eV, or 25% of r²SCAN+rVV10's value. RPBE, without dispersion, has the opposite sign to r²SCAN+rVV10."}, {"quantity": "reverse barrier", "definition": "The energy of the saddle less that of the path's end.", "eV": {"r²SCAN+rVV10": 0.45, "HSE06-D3(BJ)": 0.4, "rev-vdW-DF2": 0.52, "RPBE": 0.28}, "agreement": "The slab's 3 methods with dispersion span 0.12 eV, or 27% of r²SCAN+rVV10's value.", "zero_point_term_to_add_eV": {"r²SCAN+rVV10": -0.02}}, {"quantity": "largest rise", "definition": "Each method's own largest rise from one state to a later one, between the reactants and the products, among the states that it calculated. In r²SCAN+rVV10 it's from the adsorbed complex to the products apart.", "eV": {"r²SCAN+rVV10": 1.8, "HSE06-D3(BJ)": 1.91, "rev-vdW-DF2": 1.56, "RPBE": 1.52}, "agreement": "The slab's 3 methods with dispersion span 0.35 eV, or 19% of r²SCAN+rVV10's value.", "zero_point_term_to_add_eV": {"r²SCAN+rVV10": -0.21}}, {"quantity": "adsorption energy", "definition": "The energy of the adsorbed complex less that of the reactants apart. It's negative where the gas binds, before it reacts. Only places near the reacting sites were searched.", "eV": {"r²SCAN+rVV10": -2.3, "HSE06-D3(BJ)": -2.2, "rev-vdW-DF2": -2.03, "RPBE": -0.9}, "agreement": "The slab's 3 methods with dispersion agree on the sign, and span 0.27 eV, or 12% of r²SCAN+rVV10's value. RPBE, without dispersion, has the same sign as r²SCAN+rVV10."}, {"quantity": "reaction energy", "definition": "The energy of the products apart less that of the reactants apart. It's negative where the step releases energy. The surface after was relaxed from this path's end, and may not be in its lowest form.", "eV": {"r²SCAN+rVV10": -0.5, "HSE06-D3(BJ)": -0.3, "rev-vdW-DF2": -0.58, "RPBE": 0.27}, "agreement": "The slab's 3 methods with dispersion agree on the sign, and span 0.28 eV, or 56% of r²SCAN+rVV10's value. RPBE, without dispersion, has the opposite sign to r²SCAN+rVV10."}, {"quantity": "reaction energy before anything leaves", "definition": "The energy of the path's end less that of the reactants apart.", "eV": {"r²SCAN+rVV10": -1.08, "HSE06-D3(BJ)": -0.89, "rev-vdW-DF2": -0.99, "RPBE": 0.34}, "agreement": "The slab's 3 methods with dispersion agree on the sign, and span 0.19 eV, or 18% of r²SCAN+rVV10's value. RPBE, without dispersion, has the opposite sign to r²SCAN+rVV10."}, {"quantity": "desorption energy of what leaves", "definition": "The energy of the products apart less that of the path's end. It includes the surface's relaxation afterwards, and no barrier to it was searched for.", "eV": {"r²SCAN+rVV10": 0.58, "HSE06-D3(BJ)": 0.59, "rev-vdW-DF2": 0.41, "RPBE": -0.06}, "agreement": "The slab's 3 methods with dispersion agree on the sign, and span 0.18 eV, or 31% of r²SCAN+rVV10's value. RPBE, without dispersion, has the opposite sign to r²SCAN+rVV10.", "zero_point_term_to_add_eV": {"r²SCAN+rVV10": -0.04}}, {"quantity": "reaction energy once the surface has settled", "definition": "The same equation's energy, with the surface after in the lowest form that a separate search found for the ligand on that atom. It was relaxed by DFT, at a cutoff of 570 eV throughout, and no path to it was calculated. This record's doubts don't cover that form. It counts from the lower form of the starting surface, and not from the path's own. In that form the metal atom has moved by 4.0 Å, and the value includes that. In r²SCAN+rVV10 another spin of the surface lies within 0.3 eV, which the other methods didn't calculate and may prefer. Any moves count from a rebuilt surface, 0.15 eV below the prepared one in r²SCAN+rVV10, in which the Co atom has moved 2.9 Å and has 4 Cl as neighbours.", "eV": {"r²SCAN+rVV10": -0.35, "rev-vdW-DF2": -0.4, "RPBE": 0.3, "ωB97M-V": -0.49}, "agreement": "The slab's 3 methods with dispersion agree on the sign, and span 0.14 eV, or 40% of r²SCAN+rVV10's value. RPBE, without dispersion, has the opposite sign to r²SCAN+rVV10."}], "rate_constants": {"about": "log₁₀ of rates in s⁻¹ over one saddle at one site, by harmonic transition-state theory. Each takes its method's energies, and r²SCAN+rVV10's quantum vibrations of the atoms that the zero-point terms cover, with those under 50 cm⁻¹ raised to that. The spread is that of the methods with dispersion. It isn't the whole error, since tunnelling, other paths, anharmonic motion and the other atoms' entropy are left out. None is given where a barrier is too low for the theory, or from a molecule that the method binds by under 3kT. They haven't been checked against measurements, and aren't rates of growth or etching.", "tables": [{"of": "From the adsorbed complex over the saddle. The molecule can desorb instead, so this doesn't rank gases by how readily they react. The products lie above this saddle, so the whole step can be far slower.", "rates": [{"celsius": 150, "log10_per_second": {"r²SCAN+rVV10": -3.9, "HSE06-D3(BJ)": -4.5, "rev-vdW-DF2": -2.7, "RPBE": -2.1}, "spread_in_decades": 1.8}, {"celsius": 250, "log10_per_second": {"r²SCAN+rVV10": -0.4, "HSE06-D3(BJ)": -0.9, "rev-vdW-DF2": 0.6, "RPBE": 1.0}, "spread_in_decades": 1.5}, {"celsius": 350, "log10_per_second": {"r²SCAN+rVV10": 2.0, "HSE06-D3(BJ)": 1.6, "rev-vdW-DF2": 2.8, "RPBE": 3.2}, "spread_in_decades": 1.2}]}, {"of": "Backwards from the path's end over the saddle. The molecule can desorb instead, so this doesn't rank gases by how readily they react.", "rates": [{"celsius": 150, "log10_per_second": {"r²SCAN+rVV10": 8.2, "HSE06-D3(BJ)": 8.8, "rev-vdW-DF2": 7.3, "RPBE": null}, "spread_in_decades": 1.5}, {"celsius": 250, "log10_per_second": {"r²SCAN+rVV10": 9.3, "HSE06-D3(BJ)": 9.7, "rev-vdW-DF2": 8.5, "RPBE": null}, "spread_in_decades": 1.2}, {"celsius": 350, "log10_per_second": {"r²SCAN+rVV10": 10.0, "HSE06-D3(BJ)": 10.3, "rev-vdW-DF2": 9.4, "RPBE": null}, "spread_in_decades": 0.9}]}]}, "notes": ["Where two minima follow each other on the path, the saddle between them wasn't located. They can differ in conformation or in bonding.", "HSE06-D3(BJ)'s values are less sure, since the program warned of the surface before the step, the saddle, the path's end, the adsorbed complex and the surface after the step (dispersion reference change)."], "states": {"about": "All of these are r²SCAN+rVV10's, unless a key names another method. An atom's number is its place in the cell, and a bonded neighbour is any atom within about 1.3 times the sum of the covalent radii, which at a saddle can be a mere contact. Energies count from the surface before the step, with any arriving gas far away. An imaginary wavenumber is from DFT's curvature along a direction that the optimiser's model gave, so its size is a lower limit. Stiff vibrations are the harmonic ones above 1300 cm⁻¹, of the atoms around the reacting bonds alone. Atoms' moments are Hirshfeld's. A slab's gap and edges are those of the whole thin slab at its k-points, surface states and underside included, so they aren't the material's own. Where a molecule has no bound empty level, its LUMO is a state of its box. The dipole is the whole cell's, and is positive where its positive end is on top.", "in_order": [{"state": "the surface before the step", "is": "a minimum", "lengths_Å": {"Cl75–Co73": 2.13}, "bonded_neighbours_Å": {"Co73": "Cl75 2.13, Cl74 2.26, Cl62 2.40, Cl63 2.40", "Cl75": "Co73 2.13"}, "bader_charges_e": {"Co73": 1.16, "Cl75": -0.6}, "moments_muB": {"cell": 75.0, "Co73": 2.59}, "gap_eV": {"r²SCAN+rVV10": 0.86, "HSE06-D3(BJ)": 3.41}, "band_edges_from_the_vacuum_eV": {"r²SCAN+rVV10": {"highest_filled": -6.52, "lowest_empty": -5.66}, "HSE06-D3(BJ)": {"highest_filled": -7.76, "lowest_empty": -4.35}}, "dipole_e_Å": -0.44}, {"state": "the arriving gas", "is": "a molecule of C₄H₁₀N₂", "lengths_Å": {"H76–N77": 1.0}, "bonded_neighbours_Å": {"H76": "N77 1.00", "N77": "H76 1.00, C79 1.37, C78 1.45", "N81": "C79 1.28, C82 1.45"}, "bader_charges_e": {"H76": 0.39, "N77": -1.21, "N81": -1.25}, "homo_lumo_gap_eV": {"r²SCAN+rVV10": 4.96, "HSE06-D3(BJ)": 5.26}}, {"state": "the adsorbed complex", "is": "a minimum off the path, the lowest that was found with the gas whole, which may lie at another site", "energy_eV": -2.3, "lengths_Å": {"H76–N77": 1.03, "N81–Co73": 2.01, "N77–Co10": 2.27}, "bonded_neighbours_Å": {"Co10": "N77 2.27, Cl61 2.37, Cl58 2.44, Cl59 2.45, Cl60 2.46, Cl62 2.47", "Co73": "N81 2.01, Cl75 2.16, Cl74 2.30, Cl62 2.33", "H76": "N77 1.03", "N77": "H76 1.03, C79 1.40, C78 1.48, Co10 2.27", "N81": "C79 1.29, C82 1.47, Co73 2.01"}, "bader_charges_e": {"Co10": 1.22, "Co73": 1.18, "H76": 0.43, "N77": -1.16, "N81": -1.29, "sum over the atoms from the gas": 0.17}, "moments_muB": {"cell": 75.0, "Co73": 2.59}, "gap_eV": {"r²SCAN+rVV10": 1.09, "HSE06-D3(BJ)": 3.67}, "dipole_e_Å": 0.57, "other_bonds_since_the_reactants": "Co10–N77 formed, and Cl63–Co73 parted"}, {"state": "the path's start", "is": "a minimum", "energy_eV": -2.18, "lengths_Å": {"N81–Co73": 2.02, "H76–Cl75": 2.21, "H76–N77": 1.02, "Cl75–Co73": 2.19}, "other_bonds_since_the_reactants": "Cl63–Co73 parted"}, {"state": "the saddle", "is": "a saddle", "energy_eV": -0.63, "lengths_Å": {"N81–Co73": 2.06, "H76–Cl75": 1.29, "H76–N77": 2.22, "Cl75–Co73": 2.76}, "angles_deg": {"Cl75–Co73–N81": 114, "N77–H76–Cl75": 125, "Co73–Cl75–H76": 75}, "imaginary_wavenumber_per_cm": 184, "bonded_neighbours_Å": {"Co73": "N77 2.05, N81 2.06, Cl74 2.25, Cl62 2.34", "Cl75": "H76 1.29", "H76": "Cl75 1.29", "N77": "C79 1.31, C78 1.45, Co73 2.05", "N81": "C79 1.37, C82 1.47, Co73 2.06, Co10 2.18"}, "bader_charges_e": {"Co73": 1.19, "Cl75": -0.31, "H76": 0.33, "N77": -1.31, "N81": -1.24}, "moments_muB": {"cell": 75.0, "Co73": 2.59}, "gap_eV": {"r²SCAN+rVV10": 1.3, "HSE06-D3(BJ)": 3.54}, "dipole_e_Å": 0.87, "other_bonds_since_the_reactants": "Co10–N81 formed, and Cl63–Co73 parted"}, {"state": "intermediate 1", "is": "a minimum", "energy_eV": -1.01, "lengths_Å": {"N81–Co73": 2.31, "H76–Cl75": 1.31, "H76–N77": 3.7, "Cl75–Co73": 2.52}, "other_bonds_since_the_reactants": "Co10–N81 and Co73–N77 formed, and Cl63–Co73 parted"}, {"state": "the path's end", "is": "a minimum", "energy_eV": -1.08, "lengths_Å": {"N81–Co73": 2.31, "H76–Cl75": 1.32, "H76–N77": 4.41, "Cl75–Co73": 2.51}, "bonded_neighbours_Å": {"Co73": "N77 1.95, N81 2.31, Cl74 2.27, Cl62 2.28, Cl75 2.51", "Cl75": "H76 1.32, Co73 2.51", "H76": "Cl75 1.32", "N77": "C79 1.31, C78 1.45, Co73 1.95", "N81": "C79 1.37, C82 1.47, Co10 2.02, Co73 2.31"}, "bader_charges_e": {"Co73": 1.19, "Cl75": -0.37, "H76": 0.38, "N77": -1.31, "N81": -1.23}, "moments_muB": {"cell": 75.0, "Co73": 2.59}, "gap_eV": {"r²SCAN+rVV10": 1.21, "HSE06-D3(BJ)": 3.3}, "dipole_e_Å": 0.79, "other_bonds_since_the_reactants": "Co10–N81 and Co73–N77 formed, and Cl63–Co73 parted"}, {"state": "the surface after the step", "is": "a minimum", "lengths_Å": {"N81–Co73": 2.08}, "bonded_neighbours_Å": {"Co73": "N77 1.96, N81 2.08, Cl74 2.21, Cl62 2.26", "N77": "C79 1.31, C78 1.45, Co73 1.96", "N81": "C79 1.38, C82 1.46, Co10 2.06, Co73 2.08"}, "bader_charges_e": {"Co73": 1.16, "N77": -1.3, "N81": -1.23}, "moments_muB": {"cell": 75.0, "Co73": 2.59}, "gap_eV": {"r²SCAN+rVV10": 1.31, "HSE06-D3(BJ)": 3.6}, "band_edges_from_the_vacuum_eV": {"r²SCAN+rVV10": {"highest_filled": -5.42, "lowest_empty": -4.11}, "HSE06-D3(BJ)": {"highest_filled": -6.39, "lowest_empty": -2.79}}, "dipole_e_Å": 0.85, "other_bonds_since_the_reactants": "Co10–N81 and Co73–N77 formed, and Cl63–Co73 parted"}, {"state": "the leaving gas", "is": "a molecule of HCl", "lengths_Å": {"H76–Cl75": 1.28}, "stiff_vibrations_per_cm": [2970], "bonded_neighbours_Å": {"Cl75": "H76 1.28", "H76": "Cl75 1.28"}, "bader_charges_e": {"Cl75": -0.29, "H76": 0.29}, "homo_lumo_gap_eV": {"r²SCAN+rVV10": 7.77, "HSE06-D3(BJ)": 8.29}}]}, "structures": {"about": "Positions in Å of the reacting groups and the atoms that hold them, with the vacuum along +z. The minima and saddles are r²SCAN+rVV10's. The slab is periodic in its plane, so two bonded atoms may be printed a cell apart.", "the path's start": "Co10 12.66 0.20 13.79; Cl62 10.29 0.53 13.94; Co73 10.62 0.19 16.22; Cl74 9.82 -1.93 16.30; Cl75 9.56 1.69 17.41; H76 11.59 2.40 16.90; N77 12.61 2.46 16.90; C78 13.19 3.78 17.06; C79 13.28 1.34 16.73; C80 14.76 1.37 16.94; N81 12.62 0.22 16.39; C82 13.28 -1.05 16.74; H83 13.88 3.82 17.91; H84 13.70 4.10 16.16; H85 12.37 4.48 17.26; H86 15.18 2.30 16.57; H87 14.98 1.32 18.01; H88 15.25 0.53 16.46; H89 13.57 -1.06 17.79; H90 14.17 -1.25 16.13; H91 12.58 -1.86 16.58", "the saddle": "Co10 12.74 0.08 13.95; Cl62 10.28 0.49 13.98; Co73 10.72 0.07 16.24; Cl74 9.75 -1.95 16.31; Cl75 9.73 0.51 18.78; H76 10.62 1.43 18.61; N77 11.69 1.82 16.70; C78 11.51 3.25 16.91; C79 12.87 1.26 16.63; C80 14.16 1.89 17.03; N81 12.77 -0.01 16.13; C82 13.68 -1.03 16.65; H83 12.01 3.61 17.82; H84 11.91 3.81 16.06; H85 10.45 3.46 16.98; H86 14.15 2.96 16.82; H87 14.33 1.75 18.10; H88 15.00 1.43 16.51; H89 13.50 -1.21 17.71; H90 14.73 -0.76 16.51; H91 13.51 -1.97 16.12", "the path's end": "Co10 12.67 0.11 14.01; Cl62 10.26 0.47 13.70; Co73 10.32 0.25 15.97; Cl74 9.86 -1.95 16.27; Cl75 7.92 0.87 16.36; H76 7.51 -0.05 15.50; N77 11.36 1.74 16.67; C78 11.11 3.11 17.08; C79 12.55 1.22 16.68; C80 13.73 1.86 17.32; N81 12.61 0.02 16.02; C82 13.45 -1.02 16.63; H83 11.48 3.31 18.09; H84 11.59 3.81 16.38; H85 10.04 3.30 17.06; H86 13.83 2.88 16.95; H87 13.61 1.92 18.40; H88 14.65 1.32 17.10; H89 13.20 -1.15 17.69; H90 14.52 -0.79 16.55; H91 13.27 -1.96 16.12"}, "run_times": ["search for a molecule's low forms with the learned potential OrbMol-v2, 2 runs (2 to 16 atoms): 9 to 80 s each on 8 vCPUs (AMD EPYC).", "search for the step's paths with the learned potential PET-MAD and D3(BJ) (91 atoms): 3,635 s on 16 vCPUs (AMD EPYC).", "r²SCAN+rVV10 relaxation, with the learned potential PET-MAD choosing the steps, 15 runs (75 to 91 atoms): 349 to 1,917 s each on 16 vCPUs (AMD EPYC, AMD EPYC 9755, Intel Xeon, Intel Xeon Platinum 8259CL).", "r²SCAN+rVV10 single point, with a search for lower electronic states, 19 runs (75 to 91 atoms): 315 to 883 s each on 16 vCPUs (AMD EPYC, AMD EPYC 9755, Intel Xeon, Intel Xeon 6975P-C, Intel Xeon Platinum 8259CL).", "r²SCAN+rVV10 relaxation of a molecule in the DFT code, with the learned potential PET-MAD choosing the steps, 3 runs (2 to 16 atoms): 12 to 88 s each on 8 vCPUs (AMD EPYC, AMD EPYC 9755, Intel Xeon).", "r²SCAN+rVV10 single point of a molecule in the DFT code, with a search for lower electronic states, 6 runs (2 to 16 atoms): 14 to 59 s each on 8 vCPUs (AMD EPYC, AMD EPYC 9755, Intel Xeon).", "r²SCAN+rVV10 search for saddles and their ends in the DFT code, with the learned potential PET-MAD choosing the steps (91 atoms): 17,938 s on 16 vCPUs (Intel Xeon).", "rev-vdW-DF2 single point of a molecule in the DFT code, with a search for lower electronic states, 4 runs (2 to 16 atoms): 17 to 47 s each on 8 vCPUs (AMD EPYC, AMD EPYC 9755, Intel Xeon).", "RPBE single point of a molecule in the DFT code, with a search for lower electronic states, 4 runs (2 to 16 atoms): 9 to 29 s each on 8 vCPUs (AMD EPYC, AMD EPYC 9755, Intel Xeon).", "HSE06-D3(BJ) single point of a molecule in the DFT code, with a search for lower electronic states, 3 runs (2 to 16 atoms): 15 to 54 s each on 8 vCPUs (AMD EPYC, AMD EPYC 9755, Intel Xeon).", "rev-vdW-DF2 single point, with a search for lower electronic states, 3 runs (75 to 89 atoms): 136 to 640 s each on 16 vCPUs (AMD EPYC, AMD EPYC 9755, Intel Xeon 6975P-C).", "RPBE single point, with a search for lower electronic states, 3 runs (75 to 89 atoms): 115 to 514 s each on 16 vCPUs (AMD EPYC, AMD EPYC 9755).", "HSE06-D3(BJ) single point, with a search for lower electronic states, 2 runs (75 atoms): 46 s each on one H100.", "rev-vdW-DF2 single points on 4 structures in the DFT code, with a search for lower electronic states (91 atoms): 1,189 s on 16 vCPUs (AMD EPYC 9755).", "RPBE single points on 4 structures in the DFT code, with a search for lower electronic states (91 atoms): 1,059 s on 16 vCPUs (AMD EPYC 9755).", "HSE06-D3(BJ) single points on 4 structures in the DFT code, with a search for lower electronic states (91 atoms): 157 s on one H100.", "r²SCAN+rVV10 force constants by finite differences in the DFT code, 5 runs (75 to 91 atoms): 2,388 to 3,487 s each on 16 vCPUs (AMD EPYC 9755, Intel Xeon 6975P-C, Intel Xeon Platinum 8259CL).", "r²SCAN+rVV10 force constants by finite differences in the DFT code, 2 runs (2 to 16 atoms): 33 to 525 s each on 8 vCPUs (AMD EPYC 9755, Intel Xeon).", "search for bound states with the learned potential PET-MAD and D3(BJ) (91 atoms): 215 s on 16 vCPUs (AMD EPYC).", "search for low forms with the learned potential PET-MAD and D3(BJ), 4 runs (72 to 89 atoms): 813 to 1,174 s each on 16 vCPUs (AMD EPYC, Intel Xeon).", "search for low forms with the learned potential PET-MAD and D3(BJ) (75 atoms): 936 s on 32 vCPUs (AMD EPYC).", "ωB97M-V single point, with a search for lower electronic states (75 atoms): 149 s on one H100.", "anneals by molecular dynamics, and relaxations with a learned potential, and not DFT (89 atoms): 67 s on one shared H100.", "HSE06-D3(BJ) single point, with a search for lower electronic states (89 atoms): 43 s on one H200.", "ωB97M-V single point, with a search for lower electronic states (89 atoms): 109 s on one H200.", "r²SCAN+rVV10 relaxation of a molecule in the DFT code, with the learned potential OrbMol-v2 choosing the steps, 3 runs (2 to 16 atoms): 13 to 30 s each on 16 vCPUs (AMD EPYC).", "HSE06-D3(BJ) single point of a molecule in the DFT code, with a search for lower electronic states (16 atoms): 27 s on 16 vCPUs (AMD EPYC).", "ωB97M-V single point of a molecule in the DFT code, with a search for lower electronic states (16 atoms): 129 s on 16 vCPUs (AMD EPYC).", "ωB97M-V single point of a molecule in the DFT code, with a search for lower electronic states (2 atoms): 60 s on 8 vCPUs (AMD EPYC)."]}